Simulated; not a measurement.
{"formula": "TiC", "space_group": "Fm-3m", "property": "relaxed structure and ground state", "method": {"name": "r²SCAN+rVV10", "program": "dft", "in_general": "The crystal is relaxed with density functional theory in a plane-wave PAW code, using r²SCAN+rVV10, with spin. That is r²SCAN, a meta-GGA functional, with the nonlocal rVV10 term for dispersion forces. DFT starts from a learned potential's guess (PET-MAD or PET-OMat) where that lies near the starting structure, and from the starting structure too where the guess goes far. A few collinear magnetic orders are tried wherever a moment survives, and the relaxation keeps the starting symmetry unless such an order lowers it. All this is at 0 K, for perfectly ordered crystals, without zero-point energy, spin–orbit coupling or a Hubbard U."}, "structure": {"cell": {"a": 4.321}, "sites": [["Ti", "4a", 0, 0, 0], ["C", "4b", 0.5, 0.5, 0.5]], "relaxed_in": "r²SCAN+rVV10", "starting_structure": "a measured one from the Crystallography Open Database", "before_relaxation": {"space_group": "Fm-3m", "cell": {"a": 4.328}, "sites": [["Ti", "4a", 0, 0, 0], ["C", "4b", 0.5, 0.5, 0.5]]}}, "values": {"volume_Å3_per_atom": 10.08, "density_g_per_cm3": 4.93, "formation_energy_eV_per_atom": -1.013, "cohesive_energy_eV_per_atom": 7.33, "band_gap_eV": 0.0, "magnetic_order": "none"}, "measured": ["Measured at an unlisted temperature: a = 4.328 Å (Acta Chemica Scandinavica A 32, 89, 1978; COD 9012564). The relaxed volume is 0.5% smaller."], "notes_on_the_results": {"notes": ["Relaxed TiC: space group Fm-3m, 2 atoms in the primitive cell, 10.08 Å³ per atom, 4.93 g/cm³", "Neighbours: Ti has 6 C at 2.16 Å and 12 Ti at 3.06 Å [TiC₆ octahedron]. C has 6 Ti at 2.16 Å.", "Formation energy: −1.013 eV per atom, from ω-Ti (space group P6/mmm, lower in r²SCAN+rVV10 than its usual form) and graphite (space group P6_3/mmc).", "Cohesive energy: 7.33 eV per atom, from free atoms. The elements' own are Ti 4.92, C 7.71. The calculated values leave out spin–orbit coupling.", "Magnetism: no moments. No lower state came from starting with parallel spins.", "Band gap (r²SCAN+rVV10): none, so it is a metal. Its electrons could fill whole bands, but these overlap the next by at least 1.31 eV. The density of states at the Fermi level, averaged over about 0.1 eV, is 0.12 per eV per atom."]}, "run_times": {"this_calculation": ["r²SCAN+rVV10 single point, 4 runs (2 atoms): from 1 s (14×14×14 k-mesh, light settings) to 4 s (14×14×14 k-mesh, spin-polarised, light settings) on 4 vCPUs (AMD EPYC), summing to 9 s.", "r²SCAN+rVV10 relaxation, 2 runs (2 atoms): 4 s (16×16×16 k-mesh, 4 steps) and 6 s (22×22×22 k-mesh, 3 steps) on 4 vCPUs (AMD EPYC).", "r²SCAN+rVV10 single point with band energies (2 atoms, 13×13×13 k-mesh, bands at 298 k-points): 2 s on 4 vCPUs (AMD EPYC).", "Together these used 84 vCPU-seconds."]}}